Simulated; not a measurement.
{"formula": "Sr5Al2As6", "space_group": "Pbam", "property": "spin–orbit splittings at the band edges", "method": {"name": "r²SCAN with spin–orbit coupling", "program": "dft", "known_error": "In our tests on 11 semiconductors with no atom heavier than tellurium, r²SCAN's split-off energies were typically 5% under the measured ones (in Carrier and Wei, arXiv:cond-mat/0403409), while its gaps are usually too narrow, and its spin splittings have had only one test against measurement (Sakano et al., arXiv:1205.3005)."}, "notes": ["The bands, and so the gap, were made self-consistent with spin–orbit coupling, with no atom moved.", "The crystal has an inversion, which with time reversal keeps every level twofold, so no band's spins are split.", "Coordinates of k are in the reciprocal axes of the conventional cell."], "caution": "The crystal's structure or ground state is in some doubt; see the notes after the results.", "structure": {"cell": {"a": 11.975, "b": 13.699, "c": 4.267}, "sites": [["Sr", "2a", 0, 0, 0], ["Sr", "4g", 0.0879, 0.2535, 0], ["Sr", "4g", 0.1747, 0.5118, 0], ["Al", "4h", 0.1741, 0.7094, 0.5], ["As", "4g", 0.1607, 0.8096, 0], ["As", "4h", 0.0097, 0.4085, 0.5], ["As", "4h", 0.1613, 0.1005, 0.5]], "relaxed_in": "r²SCAN+rVV10", "starting_structure": "a calculated one from the Alexandria database"}, "values": {"r²SCAN_gap_without_the_coupling_eV": 0.52, "r²SCAN_gap_with_the_coupling_eV": 0.51, "valence_top_at": "near k = (0, 0.46, 0)", "conduction_bottom_at": "near k = (0, 0.46, 0)", "valence_spin_splitting_meV": 0, "valence_spin_splitting_coefficient_α_eV_Å": 0, "conduction_spin_splitting_meV": 0, "conduction_spin_splitting_coefficient_α_eV_Å": 0}, "ground_state": {"method": "r²SCAN+rVV10", "program": "dft", "energy_above_hull_meV_per_atom": 19, "magnetic_order": "none"}, "notes_on_the_results": {"notes": ["Without the coupling, neither edge is a threefold level that lies clear of the other bands, so no split-off energy is given.", "The remaining notes are on the crystal's structure and ground state.", "In r²SCAN+rVV10, a gap as narrow as this crystal's is often half the real one, or less."]}, "run_times": {"this_property": ["r²SCAN single point (26 atoms, 12 k-points): 19 s on 4 vCPUs (AMD EPYC).", "r²SCAN single point (26 atoms, 56 k-points): 15 s on 16 vCPUs (AMD EPYC).", "r²SCAN single point with band energies, 3 runs (26 atoms, 40 k-points): from 13 s (bands at 13 k-points) to 29 s (bands at 70 k-points) on 16 vCPUs (AMD EPYC), summing to 57 s.", "r²SCAN+SOC single point with band energies (26 atoms, 24 k-points, with a search for the band edges over many further k-points): 55 s on 16 vCPUs (AMD EPYC).", "Together these used 35 vCPU-minutes."]}}